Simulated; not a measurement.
{"formula": "CaCuRhF6", "space_group": "P4_2nm", "property": "spin–orbit splittings at the band edges", "method": {"name": "r²SCAN with spin–orbit coupling", "program": "dft", "known_error": "In our tests on 11 semiconductors with no atom heavier than tellurium, r²SCAN's split-off energies were typically 5% under the measured ones (in Carrier and Wei, arXiv:cond-mat/0403409), while its gaps are usually too narrow, and its spin splittings have had only one test against measurement (Sakano et al., arXiv:1205.3005)."}, "notes": ["The bands, and so the gap, were made self-consistent with spin–orbit coupling, with no atom moved.", "Coordinates of k are in the reciprocal axes of the conventional cell.", "The remaining notes are on the crystal's structure and ground state.", "r²SCAN puts Cu's and Ag's filled d levels too high, so such a compound's gap is typically 1 to 2 eV too narrow, and can close."], "caution": "Some of these results are doubtful; see the notes after them.", "values": {"r²SCAN_gap_without_the_coupling_eV": 0.72, "r²SCAN_gap_with_the_coupling_eV": 0.72, "valence_top_at": "near k = (0.5, 0.46, 0.5)", "conduction_bottom_at": "A", "valence_spin_splitting_meV": 8, "valence_spin_splitting_coefficient_α_eV_Å": 0.07, "conduction_spin_splitting_meV": 0, "conduction_spin_splitting_coefficient_α_eV_Å": "under 0.05"}, "structure": {"cell": {"a": 4.928, "c": 9.941}, "sites": [["Ca", "2a", 0, 0, 0], ["Cu", "2a", 0, 0, 0.3288], ["Rh", "2a", 0, 0, 0.6678], ["F", "4c", 0.1813, 0.1813, 0.5086], ["F", "4c", 0.1981, 0.1981, 0.8174], ["F", "4c", 0.21, 0.21, 0.1728]], "relaxed_in": "r²SCAN", "starting_structure": "a calculated one from the Alexandria database"}, "ground_state": {"method": "r²SCAN", "program": "dft", "energy_above_hull_meV_per_atom": 128, "magnetic_order": "none"}, "notes_on_the_results": {"notes": ["r²SCAN's gap with the coupling, 0.72 eV, is well under HSE06's with spin–orbit coupling, 1.70, which can make the spin splittings many times too large.", "Without the coupling, neither edge is a threefold level that lies clear of the other bands, so no split-off energy is given.", "Spins at the valence edge: the band's two branches lie 7.6 meV apart. The edge lies 0.053 Å⁻¹ from A, where time reversal makes them meet, and 2.3 meV higher than the band there. Near A they part by 2αk, with a linear coefficient α of 0.07 eV Å across [0 0 1] and next to nothing along it. The spins circle round the point at right angles to k, in Rashba's pattern. Their component along any one axis makes up at most 50% of their squared length, with each direction of k weighted by its splitting squared. Rashba's pattern makes up 100% of the spins' squared length, with the same weights.", "Spins at the conduction edge: the band's two branches lie within 1 meV of each other. Near A they have no splitting that is linear in k, or one with a coefficient under 0.05 eV Å. The fit gives about 0.036, which is too small to be resolved here."]}, "run_times": {"this_property": ["r²SCAN+SOC single point with band energies (18 atoms, 64 k-points, with a search for the band edges over many further k-points): 66 s on 16 vCPUs (AMD EPYC)."]}}